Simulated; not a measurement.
{"material": "AlN with Sr on 8.33% of the cation sites and Ge on 8.33% of the cation sites, stress-free", "series": ["AlN with 4 X on cation sites and 4 Ge on cation sites, in a cell of 48 formula units, stress-free: the element X changes", "AlN with 4 Sr on cation sites and 4 X on cation sites, in a cell of 48 formula units, stress-free: the element X changes", "AlN with n Sr on cation sites and n Ge on cation sites, in a cell of 48 formula units, stress-free: the number n changes"], "method": "Plane-wave PAW DFT in our DFT code, with static nuclei, in a neutral periodic cell of 48 formula units, Al40Sr4Ge4N48. Structures were searched with the learned potential PET-MAD, which also proposed the steps, and relaxed on r²SCAN+rVV10's forces at the k-point (¼, ¼, ¼). Values in r²SCAN, PBEsol and LDA are each relaxed again in that functional, on its own lattice, and HSE06's are single points on the r²SCAN+rVV10 structures. Energies, gaps and charges are taken on four k-points that include Γ, after a search for lower electronic states, which also tries spin in the main method, and in the others if the gap is narrow. A gap is between the last filled and the first empty level there, a defect's included. The smooth cutoff is centred at 570 eV, or 510 eV in HSE06. The cell's size and c/a are free, and it keeps its hexagonal shape. The cations are in one fixed quasi-random arrangement. Coordinations are Hoppe's effective ones, with their weighted bond lengths. The dopants' and vacancies' sites aren't searched again in the reversed state, so it can differ in energy. Uniform reversal is a climbing elastic band on which the columns of atoms along c are held in step. The atoms are otherwise free. A barrier is its top over the starting state. That top wasn't tested for a second unstable direction, so a lower way may lie beside it. The polarisation is half the charge that a reversal moves along c, by Berry phases. Those phases, and the images' and the reversed state's energies, are at (¼, ¼, ¼). The steepest slope is the field along c at which the band's own path would run downhill throughout. Nothing is relaxed in a field, so it only estimates the intrinsic coercive field. Real films switch by nuclei and moving walls, at lower fields. The free path holds no atoms, and its barrier depends on the cell's size. It was searched with PET-MAD, on which its way between the saddles rests. The other methods have only the saddle that is highest in the main one.", "known_errors": ["The checks against measurements give mean differences, for r²SCAN+rVV10 unless another method is named. Our marks were set beforehand. A value's is in brackets, and changes between compositions or stresses have to be within 50% of their size, with 80% going the right way.", "The polarisation, against the remanent one of AlScN, AlBN, AlYN, AlGdN, GaScN and ZnMgO films: 7% off on 15 values (mark 10%); the changes are 37% off; 6 of 6 go the right way. This met our marks.", "The steepest slope of a uniform reversal's energy against its polarisation, in stress-free cells, against alloy films' coercive fields: 4.0 times as large on 9 values (mark 50%). This missed our marks. In clamped AlScN it's 6 times. Films switch by nuclei and moving walls.", "That slope's relative changes, against those of coercive fields: the changes are 39% off; 12 of 14 go the right way. This met our marks.", "Barriers have no measured values. Other dopants weren't checked, nor the effects of vacancies.", "VASP's r²SCAN+rVV10 differs by 1% on 6 barriers (of 228 meV per formula unit on average).", "In undoped crystals, on 24 barriers (of 409 meV per formula unit on average), the differences from the RPA are 3% for r²SCAN+rVV10, 4% for r²SCAN, 8% for PBEsol, 4% for LDA and 2% for HSE06.", "The free path is searched twice, the second time harder, and the lower sound one is kept. ", "Our DFT code warns that the Berry phases' mesh is coarse, but 2×2×4 k-points changed 7 polarisations by 0.2% at most.", "Another quasi-random arrangement of the dopants changed 12 uniform barriers by 4% on average, and 19 meV per formula unit at most."], "starting_state": {"r²SCAN+rVV10": {"a_A": 3.171, "c_A": 5.1, "c_over_a": 1.608, "mean_u": 0.3812, "least_and_most_buckling_of_a_column_A": [0.32, 0.72], "volume_per_cation_site_A3": 22.2, "by_element": {"Al": {"coordination": 3.9, "bond_A": 1.899, "bader_charge_e": 2.49}, "Sr": {"coordination": 4.1, "bond_A": 2.349, "bader_charge_e": 1.41}, "Ge": {"coordination": 3.9, "bond_A": 1.891, "bader_charge_e": 2.05}, "N": {"coordination": 3.7, "bond_A": 1.901, "bader_charge_e": -2.36}}}, "gap_eV": {"r²SCAN+rVV10": 2.73, "HSE06": 3.59}}, "uniform_reversal": {"by the layered hexagonal structure": {"motion": "Each buckled layer flattens, and buckles the other way.", "barrier_meV_per_formula_unit": {"r²SCAN+rVV10": 323.3, "r²SCAN": 332.6, "PBEsol": 273.3, "LDA": 275.5, "HSE06": 319.1}, "polarisation_uC_per_cm2": {"r²SCAN+rVV10": 130.4, "r²SCAN": 130.0, "PBEsol": 129.5, "LDA": 131.6}, "steepest_slope_as_a_field_there_and_back_MV_per_cm": {"r²SCAN+rVV10": [37.6, 37.5], "r²SCAN": [38.6, 38.6], "PBEsol": [32.2, 32.5], "LDA": [33.5, 33.1]}, "reversed_state's_energy_meV_per_formula_unit": {"r²SCAN+rVV10": 5.3, "r²SCAN": 5.3, "PBEsol": 5.1, "LDA": 5.2}, "r²SCAN+rVV10": {"anions'_mean_travel_against_the_cations_A": 1.214, "effective_charge_of_an_anion_over_that_travel_e": -2.98, "images": {"charge_switched_uC_per_cm2": [0.0, 6.0, 16.1, 31.2, 54.3, 87.5, 132.9, 175.3, 207.1, 229.4, 244.4, 254.6, 260.9], "energy_meV_per_formula_unit": [0.0, 18.3, 69.7, 145.4, 232.4, 300.9, 323.5, 301.1, 234.2, 150.5, 75.9, 24.0, 5.3], "largest_force_left_eV_per_A": 0.03}}, "top": {"r²SCAN+rVV10": {"a_A": 3.373, "c_A": 4.291, "c_over_a": 1.272, "mean_u": 0.5026, "least_and_most_buckling_of_a_column_A": [-0.03, 0.03], "volume_per_cation_site_A3": 21.14, "by_element": {"Al": {"coordination": 4.3, "bond_A": 1.955, "bader_charge_e": 2.51}, "Sr": {"coordination": 4.9, "bond_A": 2.309, "bader_charge_e": 1.36}, "Ge": {"coordination": 4.8, "bond_A": 1.959, "bader_charge_e": 2.09}, "N": {"coordination": 4.1, "bond_A": 1.959, "bader_charge_e": -2.38}}}, "gap_eV": {"r²SCAN+rVV10": 2.44, "HSE06": 3.23}}}}, "lowest_free_path_found": {"search": "PET-MAD relaxed 10 paths, towards 1 reversed state. The one that was kept, by its r²SCAN+rVV10 top, began as the route by the layered hexagonal structure, taken by single columns. It has 21 high summits in PET-MAD, of which r²SCAN+rVV10 refined 1.", "barrier_meV_per_formula_unit": {"r²SCAN+rVV10": 80.4, "r²SCAN": 77.4, "PBEsol": 77.8, "LDA": 80.8, "HSE06": 77.3}, "r²SCAN+rVV10": {"barrier_eV_per_cell": 3.86, "barrier_over_the_lowest_uniform_one": 0.25, "columns_at_the_top": {"under a fifth of the way": 14, "on their way": 1, "over four fifths of the way": 9}}, "top": {"r²SCAN+rVV10": {"a_A": 3.185, "c_A": 5.136, "c_over_a": 1.612, "mean_u": 0.4756, "least_and_most_buckling_of_a_column_A": [-0.73, 0.74], "volume_per_cation_site_A3": 22.57, "by_element": {"Al": {"coordination": 3.9, "bond_A": 1.897, "bader_charge_e": 2.49}, "Sr": {"coordination": 4.3, "bond_A": 2.372, "bader_charge_e": 1.41}, "Ge": {"coordination": 3.9, "bond_A": 1.882, "bader_charge_e": 2.05}, "N": {"coordination": 3.6, "bond_A": 1.898, "bader_charge_e": -2.37}}}, "gap_eV": {"r²SCAN+rVV10": 2.44, "HSE06": 3.3}}}, "changes": {"from": "AlN, stress-free", "the barrier to uniform reversal by the layered hexagonal structure, in meV per formula unit": {"r²SCAN+rVV10": 97.1, "r²SCAN": 97.8, "PBEsol": 78.8, "LDA": 81.4, "HSE06": 95.5, "methods_agree_on_the_sign": "yes"}, "the barrier on the lowest free path found, in meV per formula unit": {"r²SCAN+rVV10": -14.6, "r²SCAN": -14.0, "PBEsol": -14.7, "LDA": -15.2, "HSE06": -14.7, "methods_agree_on_the_sign": "yes"}, "the polarisation that reverses by the layered hexagonal structure, in μC/cm²": {"r²SCAN+rVV10": -4.6, "r²SCAN": -4.7, "PBEsol": -4.3, "LDA": -4.4, "methods_agree_on_the_sign": "yes"}}, "r²SCAN+rVV10_structure_at_the_top_by_the_layered_hexagonal_structure": {"cell_A": [[10.12, 0.0, 0.0], [0.0, 11.686, 0.0], [0.0, 0.0, 8.582]], "fractional_positions": {"Al": "0.0008 0.0009 0.9746; 0.1609 0.2477 0.9723; 0.9980 0.1681 0.2190; 0.1599 0.4119 0.2152; 0.9952 0.0015 0.4647; 0.1608 0.2526 0.4672; 0.9959 0.1664 0.7201; 0.1530 0.4061 0.7243; 0.0024 0.5004 0.9648; 0.1543 0.7544 0.9723; 0.9985 0.6622 0.2191; 0.1612 0.9190 0.2170; 0.9988 0.5010 0.4744; 0.1502 0.7512 0.4690; 0.9948 0.6650 0.7208; 0.1538 0.9202 0.7233; 0.3275 0.9923 0.9721; 0.4978 0.2515 0.9799; 0.3281 0.1704 0.2104; 0.4973 0.4168 0.2165; 0.4972 0.2501 0.4589; 0.3283 0.1639 0.7311; 0.3263 0.4950 0.9653; 0.5059 0.7452 0.9715; 0.5012 0.9149 0.2206; 0.5172 0.7461 0.4689; 0.5095 0.9159 0.7173; 0.8346 0.2563 0.9644; 0.6672 0.1739 0.2275; 0.6750 0.9964 0.4682; 0.8345 0.2518 0.4736; 0.6676 0.1655 0.7096; 0.8406 0.4187 0.7199; 0.6736 0.5020 0.9671; 0.8426 0.7486 0.9677; 0.8376 0.9178 0.2225; 0.6760 0.5031 0.4730; 0.8397 0.7520 0.4711; 0.6847 0.6722 0.7208; 0.8410 0.9159 0.7152", "Sr": "0.3339 0.0038 0.4709; 0.5091 0.4084 0.7180; 0.3319 0.6781 0.7191; 0.6676 0.0060 0.9708", "Ge": "0.3283 0.6610 0.2177; 0.3245 0.4934 0.4764; 0.8392 0.4162 0.2190; 0.6764 0.6649 0.2194", "N": "0.9972 0.0062 0.2209; 0.1592 0.2505 0.2146; 0.9981 0.1682 0.4694; 0.1569 0.4161 0.4642; 0.9966 0.0066 0.7206; 0.1580 0.2459 0.7273; 0.9928 0.1676 0.9722; 0.1620 0.4150 0.9755; 0.9976 0.4979 0.2213; 0.1623 0.7462 0.2168; 0.9968 0.6605 0.4662; 0.1382 0.9052 0.4622; 0.0004 0.4990 0.7208; 0.1325 0.7643 0.7263; 0.9986 0.6600 0.9761; 0.1588 0.9163 0.9812; 0.3306 0.0022 0.2016; 0.4970 0.2508 0.2206; 0.3274 0.1999 0.4689; 0.5042 0.4252 0.4460; 0.3273 0.9939 0.7478; 0.4981 0.2156 0.7213; 0.3289 0.1719 0.9759; 0.4975 0.4258 0.9964; 0.3225 0.4959 0.2309; 0.5067 0.7371 0.2228; 0.3304 0.6654 0.4465; 0.5258 0.9001 0.4599; 0.3035 0.4847 0.7130; 0.5375 0.7586 0.7220; 0.3307 0.6606 0.9948; 0.4777 0.8978 0.9814; 0.6723 0.0044 0.2394; 0.8372 0.2574 0.2267; 0.6681 0.1750 0.4621; 0.8364 0.4178 0.4674; 0.6765 0.0017 0.6921; 0.8331 0.2550 0.7148; 0.6690 0.2022 0.9767; 0.8400 0.4196 0.9741; 0.6783 0.4997 0.2185; 0.8362 0.7479 0.2247; 0.6780 0.6630 0.4597; 0.8397 0.9133 0.4659; 0.6997 0.5167 0.7237; 0.8399 0.7519 0.7171; 0.6755 0.6665 0.9829; 0.8602 0.9020 0.9747"}}, "run_times": ["one route's r²SCAN+rVV10 relaxations and elastic bands in our DFT code, with starts and steps from PET-MAD (96 atoms): 681 s on 8 vCPUs (AMD EPYC 9755).", "a search for paths with PET-MAD, and its r²SCAN+rVV10 saddles in our DFT code, 2 runs (96 atoms): 3,197 to 8,312 s each on 16 vCPUs (AMD EPYC 9755).", "r²SCAN+rVV10 single points in our DFT code, with a search for lower electronic states and Bader charges (96 atoms): 466 s on 8 vCPUs (AMD EPYC 9755).", "the phases, bands and saddle relaxed again in r²SCAN, in our DFT code, with steps from PET-MAD (96 atoms): 519 s on 8 vCPUs (AMD EPYC 9755).", "r²SCAN single points in our DFT code, with a search for lower electronic states (96 atoms): 134 s on 8 vCPUs (AMD EPYC 9755).", "the phases, bands and saddle relaxed again in PBEsol, in our DFT code, with steps from PET-MAD (96 atoms): 409 s on 8 vCPUs (AMD EPYC 9755).", "PBEsol single points in our DFT code, with a search for lower electronic states (96 atoms): 75 s on 8 vCPUs (AMD EPYC 9755).", "the phases, bands and saddle relaxed again in LDA, in our DFT code, with steps from PET-MAD (96 atoms): 337 s on 8 vCPUs (AMD EPYC 9755).", "LDA single points in our DFT code, with a search for lower electronic states (96 atoms): 65 s on 8 vCPUs (AMD EPYC 9755).", "HSE06 single points in our DFT code, with a search for lower electronic states (96 atoms): 33 s on one H100.", "r²SCAN+rVV10 single points in our DFT code, with a search for lower electronic states and Berry phases (96 atoms): 192 s on 8 vCPUs (AMD EPYC 9755).", "r²SCAN single points in our DFT code, with a search for lower electronic states and Berry phases (96 atoms): 161 s on 8 vCPUs (AMD EPYC 9755).", "PBEsol single points in our DFT code, with a search for lower electronic states and Berry phases (96 atoms): 128 s on 8 vCPUs (AMD EPYC 9755).", "LDA single points in our DFT code, with a search for lower electronic states and Berry phases (96 atoms): 76 s on 8 vCPUs (AMD EPYC 9755)."]}